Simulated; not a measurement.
{"formula": "Sc2Ru5Si3", "space_group": "Cmc2_1", "property": "Bader charges", "method": {"name": "r²SCAN, with Bader's analysis of the density", "program": "our DFT code", "known_error": "In our tests on over 100 crystals, our DFT code's and VASP's mean charges of an element differed by 0.01 e in the median, and by about 0.3 e at most, in perchlorates, where our DFT code's match a calculation with all the electrons."}, "notes": ["Sites are numbered by element in the order of the structure's list, and are given only where an element's atoms differ by 0.05 e or more.", "A Bader charge is not an oxidation state: in a salt it's usually smaller, and in an alloy it also counts how the atoms share the space.", "Our own script averages the atoms' charges, and gives any maximum of the density on a bond between two like atoms of a non-metal or metalloid to those atoms.", "Electrons between the atoms, as in an electride, count as an atom's unless the density has a maximum there."], "caution": "The crystal's structure or ground state is in some doubt; see the notes after the results.", "values": {"mean_charges_e": {"Sc": 1.59, "Ru": -0.87, "Si": 0.39}, "charges_of_unlike_sites_e": {"Sc1": 1.56, "Sc2": 1.62, "Ru1": -0.94, "Ru2": -0.74, "Ru3": -1.03, "Ru4": -0.56, "Ru5": -1.08, "Si1": 0.26, "Si2": 0.76, "Si3": 0.17}, "mean_basin_volumes_Å3": {"Sc": 10.0, "Ru": 18.1, "Si": 12.0}}, "structure": {"cell": {"a": 4.055, "b": 23.62, "c": 6.103}, "sites": [["Sc", "4a", 0, 0.0151, 0], ["Sc", "4a", 0, 0.3252, 0.0104], ["Ru", "4a", 0, 0.0985, 0.3485], ["Ru", "4a", 0, 0.2047, 0.2357], ["Ru", "4a", 0, 0.2076, 0.8069], ["Ru", "4a", 0, 0.3733, 0.5054], ["Ru", "4a", 0, 0.4454, 0.1642], ["Si", "4a", 0, 0.1095, 0.7498], ["Si", "4a", 0, 0.2737, 0.5191], ["Si", "4a", 0, 0.4515, 0.7749]], "relaxed_in": "r²SCAN", "starting_structure": "a calculated one from the Alexandria database"}, "ground_state": {"method": "r²SCAN", "program": "our DFT code", "energy_above_hull_meV_per_atom": 84, "magnetic_order": "none"}, "notes_on_the_results": {"notes": ["The remaining notes are on the crystal's structure and ground state.", "The crystal lies 84 meV per atom above another structure of this formula, one built by analogy with a form of Sc₂Ru₅GeSi₂, in space group P4/mbm."]}, "run_times": {"this_property": ["Our DFT code, r²SCAN single point with Bader charges (20 atoms, 336 k-points): 47 s on 16 vCPUs (AMD EPYC)."]}}